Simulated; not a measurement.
{"material": "Al0.75Sc0.25N with B on 8.33% of the cation sites, as a (0001) film at 0% biaxial strain", "series": ["Wurtzites with 4 B on cation sites, in a cell of 48 formula units, as a film at 0% strain: the host changes", "Al0.75Sc0.25N with 4 X on cation sites, in a cell of 48 formula units, as a film at 0% strain: the element X changes", "Al0.75Sc0.25N with n B on cation sites, in a cell of 48 formula units, as a film at 0% strain: the number n changes", "Al0.75Sc0.25N with 4 B on cation sites, in a cell of 48 formula units, as a film: the strain changes"], "method": "Plane-wave PAW DFT in our DFT code, with static nuclei, in a neutral periodic cell of 48 formula units, Al32Sc12B4N48. Structures were searched with the learned potential PET-MAD, which also proposed the steps, and relaxed on r²SCAN+rVV10's forces at the k-point (¼, ¼, ¼). Values in r²SCAN, PBEsol and LDA are each relaxed again in that functional, on its own lattice, and HSE06's are single points on the r²SCAN+rVV10 structures. Energies, gaps and charges are taken on four k-points that include Γ, after a search for lower electronic states, which also tries spin in the main method, and in the others if the gap is narrow. A gap is between the last filled and the first empty level there, a defect's included. The smooth cutoff is centred at 570 eV, or 510 eV in HSE06. The film is a bulk cell with no surfaces, whose plane is held at this strain from the same composition's stress-free wurtzite phase (positive is tensile). Its height is free. The cations are in one fixed quasi-random arrangement. Coordinations are Hoppe's effective ones, with their weighted bond lengths. The layered structure is the wurtzite's own cell, relaxed with each column's mean buckling held at zero, so it needn't be a minimum. Two cells' levels are lined up by the mean electrostatic potential at their N atoms. There is no vibrational, surface or interface energy.", "known_errors": ["The checks against measurements give mean differences, for r²SCAN+rVV10 unless another method is named. Our marks were set beforehand. A value's is in brackets, and changes between compositions or stresses have to be within 50% of their size, with 80% going the right way.", "The lattice constant a, against AlScN and GaScN films: 0.8% off on 13 values (mark 1%); the changes are 31% off; 9 of 9 go the right way. This met our marks.", "The ratio c/a, against AlScN, AlBN, GaScN and ZnMgO films: 0.9% off on 20 values (mark 1.5%); the changes are 33% off; 12 of 12 go the right way. This met our marks.", "The HSE06 gap, against AlScN, AlBN, AlYN and ZnMgO films: 12% off on 13 values (mark 10%); the changes are 39% off; 7 of 8 go the right way. This missed our marks.", "The dopant's share past which rock salt is lower than wurtzite, against where it first appears in films: 33% off on 4 values (mark 25%). This missed our marks. It's 49% against 35 to 40% in AlScN, 37% against 58% in ZnMgO, and 19% against 30% in AlCrN.", "Other dopants weren't checked, nor the effects of vacancies or strain.", "VASP's r²SCAN+rVV10 differs by 1% on 7 energies (of 339 meV per formula unit on average).", "In undoped crystals, on 33 energies (of 350 meV per formula unit on average), the differences from the RPA are 3% for r²SCAN+rVV10, 5% for r²SCAN, 9% for PBEsol, 6% for LDA and 4% for HSE06.", "A doped cell's stress-free phases are searched twice, the second time harder. So a lower form may remain.", "Another quasi-random arrangement of the dopants changed 36 energies between phases by 5% on average, and 27 meV per formula unit at most."], "energy_over_the_wurtzite_phase_meV_per_formula_unit": {"layered hexagonal (held flat)": {"r²SCAN+rVV10": 207.1, "r²SCAN": 215.8, "PBEsol": 173.5, "LDA": 169.6, "HSE06": 207.5, "methods_agree_on_the_sign": "yes"}}, "lowest_of_these": {"r²SCAN+rVV10": "wurtzite", "r²SCAN": "wurtzite", "PBEsol": "wurtzite", "LDA": "wurtzite", "HSE06": "wurtzite"}, "changes": {"from": "Al0.75Sc0.25N with B on 8.33% of the cation sites, stress-free", "the layered hexagonal (held flat) phase's energy over the wurtzite phase's, in meV per formula unit": {"r²SCAN+rVV10": 49.3, "r²SCAN": 49.4, "PBEsol": 50.4, "LDA": 52.3, "HSE06": 51.2, "methods_agree_on_the_sign": "yes"}, "the wurtzite phase's gap, in eV": {"r²SCAN+rVV10": 0.0, "r²SCAN": 0.0, "PBEsol": 0.0, "LDA": 0.0, "HSE06": 0.0, "methods_agree_on_the_sign": "too close to tell"}, "the wurtzite phase's last filled and first empty levels, in eV": {"HSE06": [0.0, 0.0]}}, "phases": {"wurtzite": {"search": "PET-MAD relaxed 17 starts, of which 17 kept this phase, and r²SCAN+rVV10 refined 1.", "r²SCAN+rVV10": {"a_A": 3.206, "c_A": 4.957, "c_over_a": 1.546, "mean_u": 0.3853, "least_and_most_buckling_of_a_column_A": [0.32, 0.89], "volume_per_cation_site_A3": 22.06, "by_element": {"Al": {"coordination": 3.9, "bond_A": 1.897, "bader_charge_e": 2.49}, "B": {"coordination": 2.9, "bond_A": 1.507, "bader_charge_e": 2.25}, "Sc": {"coordination": 4.0, "bond_A": 2.073, "bader_charge_e": 1.88}, "N": {"coordination": 3.2, "bond_A": 1.833, "bader_charge_e": -2.32}}, "mean_stress_in_the_plane_GPa": 0.0}, "r²SCAN": {"a_A": 3.21, "c_A": 4.969}, "PBEsol": {"a_A": 3.211, "c_A": 4.95}, "LDA": {"a_A": 3.186, "c_A": 4.902}, "gap_eV": {"r²SCAN+rVV10": 2.55, "r²SCAN": 2.57, "PBEsol": 2.18, "LDA": 2.15, "HSE06": 3.38}}, "layered hexagonal (held flat)": {"r²SCAN+rVV10": {"a_A": 3.206, "c_A": 4.557, "c_over_a": 1.421, "mean_u": 0.5, "least_and_most_buckling_of_a_column_A": [0.0, 0.0], "volume_per_cation_site_A3": 20.28, "by_element": {"Al": {"coordination": 3.6, "bond_A": 1.865, "bader_charge_e": 2.51}, "B": {"coordination": 2.9, "bond_A": 1.509, "bader_charge_e": 2.27}, "Sc": {"coordination": 4.3, "bond_A": 2.063, "bader_charge_e": 1.86}, "N": {"coordination": 3.1, "bond_A": 1.817, "bader_charge_e": -2.33}}, "mean_stress_in_the_plane_GPa": -14.8}, "r²SCAN": {"a_A": 3.21, "c_A": 4.578}, "PBEsol": {"a_A": 3.211, "c_A": 4.53}, "LDA": {"a_A": 3.186, "c_A": 4.476}, "gap_eV": {"r²SCAN+rVV10": 2.16, "r²SCAN": 2.21, "PBEsol": 1.71, "LDA": 1.63, "HSE06": 2.98}, "last_filled_and_first_empty_levels'_shifts_from_the_wurtzite_phase_eV": {"HSE06": [0.24, -0.16]}}}, "r²SCAN+rVV10_structure_of_the_wurtzite_phase": {"cell_A": [[9.618, 0.0, 0.0], [0.0, 11.106, 0.0], [0.0, 0.0, 9.913]], "fractional_positions": {"Al": "0.9998 0.9978 0.0011; 0.1685 0.2469 0.9988; 0.0016 0.1663 0.2488; 0.1585 0.4088 0.2432; 0.9931 0.0051 0.5048; 0.1553 0.2605 0.5041; 0.0033 0.1742 0.7532; 0.0069 0.4864 0.9752; 0.1545 0.9210 0.2612; 0.9832 0.4980 0.4953; 0.1511 0.7521 0.5020; 0.9769 0.6528 0.7438; 0.1562 0.9139 0.7487; 0.3323 0.1717 0.2609; 0.5008 0.4092 0.2499; 0.5137 0.2511 0.4962; 0.3299 0.4974 0.0046; 0.4908 0.7490 0.0008; 0.5049 0.9195 0.2598; 0.5061 0.7501 0.5087; 0.5036 0.9156 0.7479; 0.8480 0.2465 0.9903; 0.6747 0.1611 0.2546; 0.6742 0.0001 0.5064; 0.8368 0.2581 0.4972; 0.6866 0.1719 0.7437; 0.8376 0.7368 0.0043; 0.8389 0.9209 0.2557; 0.6701 0.5035 0.4996; 0.8257 0.7524 0.5003; 0.6655 0.6684 0.7551; 0.8397 0.9134 0.7502", "B": "0.2033 0.3895 0.7682; 0.9947 0.7133 0.2762; 0.8858 0.3945 0.7568; 0.6138 0.5296 0.0213", "Sc": "0.1406 0.7431 0.0032; 0.3309 0.9992 0.0035; 0.5150 0.2605 0.0001; 0.3316 0.9972 0.4871; 0.3379 0.1671 0.7339; 0.5108 0.4198 0.7483; 0.3202 0.6665 0.2508; 0.3250 0.4889 0.4918; 0.3227 0.6613 0.7405; 0.6751 0.9961 0.9901; 0.8356 0.4196 0.2239; 0.6680 0.6733 0.2381", "N": "0.9991 0.0031 0.1938; 0.1691 0.2433 0.1912; 0.9999 0.1682 0.4431; 0.1403 0.4146 0.4317; 0.9984 0.0082 0.6950; 0.1579 0.2731 0.6994; 0.0090 0.1592 0.9427; 0.1828 0.4063 0.9200; 0.0161 0.4843 0.1597; 0.1311 0.7546 0.2196; 0.9893 0.6722 0.4244; 0.1453 0.9141 0.4489; 0.9602 0.4932 0.6833; 0.1372 0.7488 0.6932; 0.9785 0.6476 0.9296; 0.1553 0.9169 0.9394; 0.3302 0.0007 0.2263; 0.5051 0.2415 0.2081; 0.3306 0.1868 0.4572; 0.5156 0.4124 0.4378; 0.3296 0.9838 0.6988; 0.5239 0.2423 0.6858; 0.3355 0.1752 0.9431; 0.5114 0.4494 0.9568; 0.3311 0.4820 0.1992; 0.4892 0.7651 0.1897; 0.3283 0.6773 0.4662; 0.5184 0.9115 0.4490; 0.3018 0.4727 0.7011; 0.5080 0.7553 0.6987; 0.3281 0.6615 0.9600; 0.5003 0.9048 0.9371; 0.6702 0.9961 0.2020; 0.8354 0.2360 0.1828; 0.6767 0.1637 0.4463; 0.8252 0.4182 0.4327; 0.6751 0.0016 0.7011; 0.8484 0.2656 0.6887; 0.6862 0.1725 0.9318; 0.8701 0.3923 0.9029; 0.6453 0.4998 0.1628; 0.8645 0.7532 0.2011; 0.6649 0.6690 0.4418; 0.8346 0.9180 0.4470; 0.6494 0.5235 0.6786; 0.8260 0.7523 0.6914; 0.6583 0.6546 0.9647; 0.8494 0.8987 0.9420"}}, "run_times": ["one phase's search with PET-MAD, and its r²SCAN+rVV10 relaxations in our DFT code, 2 runs (96 atoms): 271 to 345 s each on 8 vCPUs (AMD EPYC).", "one phase's r²SCAN+rVV10 relaxations in our DFT code as a clamped film, with starts and steps from PET-MAD (96 atoms): 155 s on 8 vCPUs (AMD EPYC 9755).", "one route's r²SCAN+rVV10 relaxations and elastic bands in our DFT code, with starts and steps from PET-MAD (96 atoms): 762 s on 8 vCPUs (Intel Xeon).", "r²SCAN+rVV10 single points in our DFT code, with a search for lower electronic states and Bader charges (96 atoms): 415 s on 8 vCPUs (Intel Xeon).", "the phases, bands and saddle relaxed again in r²SCAN, in our DFT code, with steps from PET-MAD (96 atoms): 1,390 s on 8 vCPUs (Intel Xeon).", "r²SCAN single points in our DFT code, with a search for lower electronic states (96 atoms): 204 s on 8 vCPUs (Intel Xeon).", "the phases, bands and saddle relaxed again in PBEsol, in our DFT code, with steps from PET-MAD (96 atoms): 352 s on 8 vCPUs (Intel Xeon).", "PBEsol single points in our DFT code, with a search for lower electronic states (96 atoms): 54 s on 8 vCPUs (Intel Xeon).", "the phases, bands and saddle relaxed again in LDA, in our DFT code, with steps from PET-MAD (96 atoms): 426 s on 8 vCPUs (Intel Xeon).", "LDA single points in our DFT code, with a search for lower electronic states (96 atoms): 47 s on 8 vCPUs (Intel Xeon).", "HSE06 single points in our DFT code, with a search for lower electronic states (96 atoms): 25 s on one H100."]}